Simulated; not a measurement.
{"material": "amorphous NbTaO₅ on Si", "family": "amorphous insulators on silicon, germanium and other cubic channels", "design": {"channel": "Si", "host": "Nb", "guest": "Ta", "share": 0.5, "nitrogen": 0}, "what": "one cell of amorphous NbTaO₅", "formula": "Nb14Ta14O70", "method": "Quenched from the melt with the learned potential PET-MAD, which also gave the vibrations, and relaxed with its cell in r²SCAN (our DFT code). The gap with vibrations is from one snapshot, so its difference from the gap at rest is noisy. A gap is at Γ. It passes over one filled level for every 20 anions, and up to as many empty ones that are spread over fewer than ten atoms. Our DFT code is version 0.2.0, and VASP is version 6.6.1, in our patched build r10. PET-MAD gives forces in two ways, as the gradient of its energy and by a quicker direct prediction, which needn't agree with it. This cell was quenched with the gradient, and the glasses in the method's own check against measurements with the direct forces. The optical permittivity is from r²SCAN in VASP.", "check_against_measurements": {"summary": "This method failed its check, against internal photoemission from one group on 12 channels and photoemission from seven groups on silicon. Between channels, a change in the insulator's conduction edge over the channel's valence edge was 0.68 eV off (root mean square), where 0.5 was allowed and predicting no change gives 0.70. A change of insulator was 0.69 eV off for electrons, against 0.64, and 0.87 for holes, against 0.92. Without silica, both were about twice as far off as predicting no change. Against internal photoemission, the conduction edges of insulators other than silica lay 0.5 eV too low on silicon, on average, and 0.5 eV too high on germanium. Barriers for holes were 0.7 eV too high on average, and Al₂O₃'s and HfO₂'s on silicon 0.9 to 2.3 eV too high. Nine of the alloy channels weren't compared, SiGe among them. The channel's gap, which the barrier for electrons subtracts, is unchecked, as are the density, the permittivity and the bonds.", "properties": {}}, "caveats": ["By our own rule, a cell is partly crystallised if its cations' strongest Bragg peak is over half a perfect crystal's. Glassy ones have 0.15 to 0.4 of it, and some lie between.", "The hybrid's gaps of these glasses can miss those of real films by about 2 eV either way. Silica's is 9.9 eV against a measured 8.9 (Afanas'ev and Stesmans, 2000)."], "quench_ps": 13.8, "partly_crystallised": false, "density_g_cm3": 4.993, "optical_permittivity_zz": 3.752, "gap_ev": {"r2scan": 3.635, "hse06": 4.663, "dielectric_dependent_pbe0": 5.575, "dielectric_dependent_pbe0_with_vibrations": 5.137}, "cations": {"Nb": {"anions_around": 5.571, "median_bond_angstrom": 1.953}, "Ta": {"anions_around": 5.286, "median_bond_angstrom": 1.937}}, "largest_force_left_ev_angstrom": 0.049, "structure_from_learned_potential": {"lattice_angstrom": [[11.826, 0.0, 0.0], [0.0, 11.826, 0.0], [0.0, 0.0, 11.826]], "sites_fractional": [["Nb", 0.3262, 0.3546, 0.9384], ["O", 0.5683, 0.1835, 0.1971], ["O", 0.2655, 0.4976, 0.881], ["O", 0.1113, 0.5126, 0.0545], ["Nb", 0.0016, 0.8079, 0.9764], ["Ta", 0.3322, 0.5178, 0.2234], ["O", 0.9219, 0.4128, 0.1649], ["Ta", 0.9218, 0.7021, 0.271], ["O", 0.582, 0.572, 0.0936], ["O", 0.0775, 0.0505, 0.6509], ["O", 0.8334, 0.4151, 0.4841], ["Ta", 0.4046, 0.1191, 0.7707], ["O", 0.9534, 0.311, 0.9476], ["O", 0.1818, 0.3108, 0.9792], ["O", 0.9486, 0.5506, 0.3525], ["Ta", 0.7213, 0.1305, 0.1642], ["Ta", 0.6697, 0.8707, 0.3324], ["O", 0.7878, 0.6273, 0.2127], ["Nb", 0.1649, 0.3286, 0.3578], ["O", 0.4372, 0.0121, 0.8867], ["O", 0.4264, 0.1663, 0.3779], ["O", 0.7715, 0.7421, 0.7534], ["O", 0.7676, 0.4634, 0.9188], ["O", 0.1509, 0.7184, 0.9483], ["O", 0.7236, 0.0166, 0.2762], ["Nb", 0.2072, 0.8476, 0.4521], ["O", 0.94, 0.0938, 0.3943], ["O", 0.3595, 0.2663, 0.8094], ["Ta", 0.6986, 0.8583, 0.0217], ["Nb", 0.0476, 0.3713, 0.0672], ["Nb", 0.526, 0.5723, 0.9428], ["O", 0.6544, 0.829, 0.1672], ["O", 0.2962, 0.8502, 0.8141], ["O", 0.1847, 0.5155, 0.2951], ["Nb", 0.8736, 0.5416, 0.5696], ["Nb", 0.1675, 0.9376, 0.7456], ["O", 0.8455, 0.1086, 0.598], ["Ta", 0.7987, 0.3091, 0.9113], ["O", 0.7978, 0.2507, 0.2762], ["O", 0.9372, 0.6711, 0.9037], ["Nb", 0.6353, 0.5866, 0.2462], ["O", 0.6803, 0.8665, 0.4981], ["O", 0.8401, 0.5238, 0.7184], ["O", 0.5309, 0.9479, 0.3617], ["O", 0.0255, 0.586, 0.5694], ["O", 0.3199, 0.343, 0.2674], ["Ta", 0.4036, 0.8609, 0.9285], ["O", 0.3361, 0.8895, 0.064], ["O", 0.6066, 0.097, 0.5393], ["O", 0.1055, 0.9116, 0.0582], ["O", 0.7301, 0.2471, 0.0339], ["O", 0.8341, 0.8198, 0.3271], ["Ta", 0.9729, 0.0255, 0.5396], ["O", 0.6187, 0.7107, 0.342], ["Ta", 0.8515, 0.3942, 0.315], ["Nb", 0.9873, 0.1567, 0.2597], ["O", 0.2471, 0.0653, 0.7917], ["O", 0.3978, 0.0802, 0.6179], ["O", 0.3997, 0.68, 0.9429], ["O", 0.8605, 0.8797, 0.9849], ["O", 0.5668, 0.8397, 0.9338], ["O", 0.4853, 0.4307, 0.9073], ["O", 0.056, 0.7288, 0.367], ["O", 0.2366, 0.6803, 0.4683], ["O", 0.7352, 0.7011, 0.9861], ["Ta", 0.7741, 0.8211, 0.6166], ["O", 0.5644, 0.1463, 0.7564], ["Nb", 0.2136, 0.9534, 0.1645], ["Nb", 0.4099, 0.2078, 0.2058], ["O", 0.3985, 0.2612, 0.0576], ["Nb", 0.6977, 0.1059, 0.6715], ["O", 0.7676, 0.2271, 0.7802], ["Ta", 0.1153, 0.5864, 0.4317], ["O", 0.7138, 0.9549, 0.7065], ["O", 0.1889, 0.1968, 0.4148], ["O", 0.3349, 0.9377, 0.4622], ["Ta", 0.7921, 0.6197, 0.8604], ["O", 0.6194, 0.6039, 0.8263], ["O", 0.1555, 0.4279, 0.4813], ["O", 0.9947, 0.3099, 0.3558], ["O", 0.0488, 0.8887, 0.8369], ["O", 0.4692, 0.5438, 0.2906], ["O", 0.1037, 0.0553, 0.2309], ["O", 0.2269, 0.8549, 0.2792], ["O", 0.6966, 0.4532, 0.3056], ["O", 0.1851, 0.8483, 0.616], ["O", 0.0847, 0.9433, 0.4458], ["Nb", 0.2402, 0.607, 0.997], ["O", 0.3251, 0.0807, 0.1833], ["O", 0.2866, 0.6533, 0.1492], ["Ta", 0.4619, 0.049, 0.4681], ["O", 0.1021, 0.2766, 0.1869], ["O", 0.6922, 0.0213, 0.0498], ["O", 0.8929, 0.116, 0.1434], ["O", 0.9145, 0.8824, 0.5873], ["O", 0.7941, 0.6745, 0.5381], ["O", 0.9819, 0.7381, 0.1312], ["O", 0.3489, 0.4691, 0.074]]}, "structure_after_r2scan": {"lattice_angstrom": [[11.701, -0.15, -0.124], [-0.15, 11.867, -0.319], [-0.124, -0.319, 11.877]], "sites_fractional": [["Nb", 0.3398, 0.3598, 0.9459], ["O", 0.572, 0.1837, 0.201], ["O", 0.2636, 0.4907, 0.8903], ["O", 0.1085, 0.509, 0.0569], ["Nb", 0.0014, 0.8025, 0.9728], ["Ta", 0.3323, 0.527, 0.234], ["O", 0.9237, 0.407, 0.1595], ["Ta", 0.9253, 0.71, 0.2698], ["O", 0.5682, 0.5932, 0.1032], ["O", 0.0752, 0.0505, 0.6569], ["O", 0.8302, 0.4202, 0.4721], ["Ta", 0.4063, 0.1108, 0.7734], ["O", 0.957, 0.3006, 0.948], ["O", 0.191, 0.3078, 0.9821], ["O", 0.952, 0.5568, 0.353], ["Ta", 0.7225, 0.1292, 0.161], ["Ta", 0.676, 0.8777, 0.3328], ["O", 0.7908, 0.6285, 0.2159], ["Nb", 0.1724, 0.3318, 0.3589], ["O", 0.4414, 0.9963, 0.8774], ["O", 0.4276, 0.1669, 0.3793], ["O", 0.7774, 0.738, 0.7494], ["O", 0.7683, 0.4569, 0.9086], ["O", 0.1462, 0.7105, 0.9589], ["O", 0.7246, 0.0207, 0.2724], ["Nb", 0.2015, 0.847, 0.4406], ["O", 0.9421, 0.1023, 0.4013], ["O", 0.3723, 0.2596, 0.8215], ["Ta", 0.6953, 0.8526, 0.0199], ["Nb", 0.0583, 0.3619, 0.0667], ["Nb", 0.5407, 0.6065, 0.9402], ["O", 0.6644, 0.8277, 0.1653], ["O", 0.2782, 0.8384, 0.8152], ["O", 0.1796, 0.5134, 0.2926], ["Nb", 0.8738, 0.5465, 0.56], ["Nb", 0.1593, 0.9287, 0.7436], ["O", 0.8438, 0.1007, 0.6002], ["Ta", 0.7999, 0.305, 0.9165], ["O", 0.8023, 0.249, 0.2757], ["O", 0.9285, 0.662, 0.906], ["Nb", 0.6324, 0.5899, 0.2463], ["O", 0.6952, 0.8757, 0.4954], ["O", 0.837, 0.5199, 0.7054], ["O", 0.5342, 0.9487, 0.3633], ["O", 0.0288, 0.5925, 0.5693], ["O", 0.3275, 0.3481, 0.2779], ["Ta", 0.3921, 0.8551, 0.927], ["O", 0.3309, 0.8952, 0.0615], ["O", 0.605, 0.0952, 0.5453], ["O", 0.1011, 0.9186, 0.0491], ["O", 0.729, 0.2418, 0.0348], ["O", 0.8434, 0.8303, 0.3276], ["Ta", 0.9732, 0.024, 0.5406], ["O", 0.6215, 0.7203, 0.3395], ["Ta", 0.8515, 0.4007, 0.3027], ["Nb", 0.9835, 0.1629, 0.2688], ["O", 0.2481, 0.0542, 0.7958], ["O", 0.396, 0.0835, 0.6183], ["O", 0.3894, 0.6784, 0.9429], ["O", 0.8538, 0.8665, 0.986], ["O", 0.5555, 0.8144, 0.9351], ["O", 0.4839, 0.4607, 0.9277], ["O", 0.0627, 0.734, 0.3715], ["O", 0.2437, 0.6846, 0.4597], ["O", 0.7123, 0.6822, 0.9754], ["Ta", 0.7773, 0.8219, 0.6182], ["O", 0.5683, 0.135, 0.766], ["Nb", 0.2076, 0.9635, 0.1636], ["Nb", 0.4148, 0.2152, 0.2105], ["O", 0.4102, 0.2712, 0.0665], ["Nb", 0.6985, 0.099, 0.6765], ["O", 0.7721, 0.2218, 0.7826], ["Ta", 0.1163, 0.587, 0.4325], ["O", 0.714, 0.9495, 0.7125], ["O", 0.1821, 0.199, 0.4104], ["O", 0.3333, 0.9385, 0.4559], ["Ta", 0.7863, 0.6094, 0.8436], ["O", 0.6145, 0.5935, 0.805], ["O", 0.1676, 0.4384, 0.4825], ["O", 0.9976, 0.3206, 0.3531], ["O", 0.0395, 0.8716, 0.8313], ["O", 0.4743, 0.5454, 0.3037], ["O", 0.0981, 0.0577, 0.2331], ["O", 0.2201, 0.8628, 0.2708], ["O", 0.6961, 0.4504, 0.2868], ["O", 0.1807, 0.8507, 0.6072], ["O", 0.0824, 0.9468, 0.4426], ["Nb", 0.2397, 0.6037, 0.0065], ["O", 0.3216, 0.0914, 0.1778], ["O", 0.2928, 0.6587, 0.1598], ["Ta", 0.4597, 0.0512, 0.466], ["O", 0.1076, 0.2757, 0.1898], ["O", 0.683, 0.0131, 0.0453], ["O", 0.893, 0.1141, 0.1436], ["O", 0.9208, 0.8792, 0.5911], ["O", 0.7906, 0.6744, 0.5319], ["O", 0.9837, 0.7448, 0.1333], ["O", 0.3345, 0.4656, 0.0894]]}, "run_times": ["r²SCAN and HSE06 on the channel's crystal in our DFT code (8 atoms): 26 s on 16 vCPUs (Intel Xeon).", "melt and quench of the insulator on the channel with PET-MAD, 10 runs (216 atoms): 1,036 to 6,922 s each on 16 vCPUs (AMD EPYC).", "r²SCAN relaxation of the stack in our DFT code, 10 runs (216 atoms): 163 to 424 s each on 16 vCPUs (AMD EPYC, Intel Xeon).", "melt, quench and vibrations of the glass with PET-MAD, on its energy's gradient, 6 runs (98 atoms): 2,170 to 2,388 s each on 4 vCPUs (Intel Xeon).", "r²SCAN relaxation of the glass in our DFT code, 6 runs (98 atoms): 150 to 991 s each on 16 vCPUs (AMD EPYC, Intel Xeon).", "levels of the glass in our DFT code, once with HSE06 and twice with dielectric-dependent PBE0, 6 runs (98 atoms): 234 to 386 s each on 16 vCPUs (AMD EPYC)."]}